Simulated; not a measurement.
{"formula": "Na2Ge3P3", "space_group": "C2/m", "property": "doping limits", "method": {"name": "r²SCAN supercells of the charged native defects, at one k-point, corrected for their size, and set against HSE06's band edges", "program": "VASP 6.6.1, with our DFT code for the band edges and the permittivity, and pydefect 0.10.1 for the correction", "known_error": "Where two crystals' limits differed by 0.75 eV or more, the one with the lower value had reached the higher measured carrier density in 26 of 26 p-type pairs, mostly against three oxides, and 36 of 47 n-type ones, and in wide gaps the limits can be too hopeful by 0.7 eV or more."}, "notes": ["The limits are from vacancies of Na, Ge and P; the vacancy of a whole Ge₄ group; interstitial Na, Ge and P; the antisites Na on Ge, Na on P, Ge on Na, Ge on P, P on Na and P on Ge. Net charges are in brackets, with any spin. The elements' usual charges are no guide here, so each is taken with its electrons paired at growing charges of both signs, up to one that is too great for it, and beyond 4 only as far as its ions' full charges lead. One that involves only Na keeps its usual charge, though. Unpaired electrons are tried where one of those states has a level for them. A listed state needn't be the defect's stable one anywhere in the gap, and at a high charge may include carriers that the host traps beside it. A defect that rebuilds its bonds in a way that wasn't calculated may cost less, which would make a limit too hopeful. No group was calculated as an interstitial. The supercell has 48 atoms, and its images lie 10.3 Å apart. There, at one mean-value k-point, away from Γ, VASP relaxed 268 defect structures with PBEsol, and then, with r²SCAN, each defect's best at each charge that it held. A relaxation stops, often at its first step in the second functional, once it is predicted to gain under 4 meV more in the first or 8 meV in the second, and that gain is counted. One that runs out of steps may have up to 50 meV left. The size correction (after Kumagai and Oba) uses a static permittivity of 11.3 to 13.0 by axis.", "A limit is the Fermi level at which the first of these native defects costs nothing, and says nothing of whether a dopant dissolves or is shallow.", "The remaining notes are on the crystal's structure and ground state.", "The gap in r²SCAN is typically 20 to 30% too narrow, by our tests."], "values": {"host_band_gap_eV": 1.73, "p_type_limit_above_valence_band_eV": 0.01, "n_type_limit_below_conduction_band_eV": 0.41, "growth_for_these_limits": "the best for each doping"}, "structure": {"cell": {"a": 17.614, "b": 3.615, "c": 11.374, "beta": 93.06}, "sites": [["Na", "4i", 0.1531, 0, 0.0345], ["Na", "4i", 0.1674, 0, 0.3608], ["Ge", "4i", 0.01, 0, 0.207], ["Ge", "4i", 0.0433, 0, 0.5885], ["Ge", "4i", 0.3273, 0, 0.2376], ["P", "4i", 0.2522, 0, 0.804], ["P", "4i", 0.373, 0, 0.4373], ["P", "4i", 0.4356, 0, 0.1288]], "relaxed_in": "r²SCAN", "starting_structure": "a calculated one from the Open Quantum Materials Database"}, "ground_state": {"method": "r²SCAN", "program": "our DFT code", "energy_above_hull_meV_per_atom": 0, "magnetic_order": "none"}, "notes_on_the_results": {"notes": ["Aligned by the mean electrostatic potential, HSE06's valence-band top lies 0.19 eV below r²SCAN's, and its conduction-band bottom 0.15 eV above r²SCAN's, whose gap is 1.39 eV with the supercell's settings. The chemical potentials are bounded by the crystal's competing phases, calculated in our DFT code with r²SCAN at 0 K. Any lower form of its own formula is ignored.", "p-type limit: 0.01 eV, counted from the valence-band top into the gap. With the Fermi level there, interstitial Na (+) and P on Ge (+) cost nothing. By HSE06's edges that is too near the edge to tell whether p-type doping is hindered. This is in the growth that favours p-type doping most, with chemical potentials, counted from the elements at 0 K, of −0.71 eV for Na, 0.00 eV for Ge and −0.39 eV for P, in equilibrium with elemental Ge.", "In that growth, with the Fermi level at the valence-band top, the formation energies, in the order in which the donors would pin it, are −0.01 eV for interstitial Na (+), −0.01 eV for P on Ge (+), 1.26 eV for interstitial Ge (2+), 2.79 eV for interstitial Ge (4+), 2.16 eV for interstitial Ge (3+, spin 1/2), 2.18 eV for Ge on P (3+), 1.54 eV for Ge on P (2+, spin 1/2), 2.46 eV for the P vacancy (3+), 0.89 eV for Ge on P (+), 2.72 eV for Na on P (3+, spin 1/2), 1.84 eV for Na on Ge (2+, spin 1/2), 3.68 eV for Na on P (4+), 2.89 eV for Ge on Na (3+), 2.92 eV for interstitial P (3+), 1.99 eV for Na on P (2+), 2.03 eV for Ge on Na (2+, spin 1/2), 2.12 eV for the P vacancy (2+, spin 1/2), 2.24 eV for the Ge vacancy (2+), 4.66 eV for P on Na (4+), 2.44 eV for interstitial P (2+, spin 1/2), 4.96 eV for the Ge vacancy (4+), 5.01 eV for Na on Ge (4+, spin 1/2), 3.94 eV for P on Na (3+, spin 1/2), 4.03 eV for Na on Ge (3+), 4.06 eV for the Ge vacancy (3+, spin 1/2), 1.42 eV for Ge on Na (+), 3.01 eV for P on Na (2+), 1.54 eV for the P vacancy (+), 1.61 eV for Na on Ge (+), 1.67 eV for interstitial P (+), 1.90 eV for interstitial Ge (+, spin 1/2), 1.97 eV for the Ge vacancy (+, spin 1/2), 2.01 eV for Na on P (+, spin 1/2) and 2.92 eV for P on Na (+, spin 1/2). Where a defect costs more at a greater charge, by these energies it never takes that charge with the Fermi level in the gap. For the Ge₄ vacancy (2+) and the Ge₄ vacancy (4+) there is only a rough estimate from PBEsol, by which each would pin the Fermi level later. Interstitial Na (+) has 4 Ge at 2.82 to 3.38 Å, 2 P at 2.83 to 2.89 Å and 2 Na at 3.03 Å, and 2 Na atoms have moved 1.0 Å away from it.", "n-type limit: 0.41 eV, counted from the conduction-band bottom into the gap. With the Fermi level there, the Na vacancy (−) and Ge on P (−) cost nothing. This is in the growth that favours n-type doping most, with chemical potentials, counted from the elements at 0 K, of −0.99 eV for Na, −0.05 eV for Ge and −0.15 eV for P, in equilibrium with solid Na₃P₇ (structure by analogy). The limit depends on how stable solid Na₃P₇ really is, for which only a predicted structure was used.", "In that growth, with the Fermi level at the conduction-band bottom, the formation energies, in the order in which the acceptors would pin it, are −0.41 eV for the Na vacancy (−), −0.41 eV for Ge on P (−), 0.80 eV for the Ge vacancy (3−, spin 1/2), 0.94 eV for the P vacancy (3−), 0.66 eV for the Ge vacancy (2−), 1.24 eV for Na on Ge (3−), 0.84 eV for Na on Ge (2−, spin 1/2), 1.78 eV for the Ge vacancy (4−), 2.97 eV for the Ge₄ vacancy (6−), 1.01 eV for the P vacancy (2−, spin 1/2), 1.20 eV for P on Na (2−), 3.14 eV for the Ge₄ vacancy (5−, spin 1/2), 2.02 eV for P on Ge (3−), 1.43 eV for P on Ge (2−, spin 1/2), 1.67 eV for Na on P (2−), 1.69 eV for interstitial Ge (2−), 2.60 eV for interstitial P (3−), 0.87 eV for the P vacancy (−), 2.66 eV for Ge on Na (3−), 0.89 eV for Na on Ge (−), 3.64 eV for the Ge₄ vacancy (4−, spin 1), 4.19 eV for interstitial Ge (4−), 2.13 eV for Ge on Na (2−, spin 1/2), 2.23 eV for interstitial P (2−, spin 1/2), 1.18 eV for interstitial P (−), 1.28 eV for P on Ge (−), 1.43 eV for the Ge vacancy (−, spin 1/2), 4.70 eV for the Ge₄ vacancy (3−, spin 3/2), 1.62 eV for Ge on Na (−), 1.73 eV for P on Na (−, spin 1/2), 2.17 eV for Na on P (−, spin 1/2), 2.22 eV for interstitial Ge (−, spin 1/2), 5.75 eV for the Ge₄ vacancy (2−, spin 1) and 6.97 eV for the Ge₄ vacancy (−, spin 1/2). Where a defect costs more at a greater charge, by these energies it never takes that charge with the Fermi level in the gap. Around the Na vacancy (−), its 4 nearest P (at first 3.02 Å away) move by under 0.05 Å on average, its 3 nearest Ge (at first 3.20 to 3.48 Å away) move about 0.1 Å inwards, and its 2 nearest Na (at first 3.62 Å away) move about 0.15 Å inwards.", "Ge on P (5+), Ge on P (4+), P on Ge (3+) and P on Ge (2+) are left out, since each doesn't hold that charge here, and takes electrons from the valence band or from distant atoms. The Ge₄ vacancy (8−), the Ge₄ vacancy (7−), interstitial Ge (3−), Na on P (4−), Na on P (3−), Ge on P (3−), Ge on P (2−), P on Na (4−), P on Na (3−), P on Ge (5−) and P on Ge (4−) are left out, since each doesn't hold that charge here, and gives electrons to the conduction band or to distant atoms. Whether a defect holds a charge was tested only in PBEsol or r²SCAN, so a state that is left out might be held with the Fermi level between r²SCAN's band edge and HSE06's. The p-type limit lies beyond r²SCAN's own band edge, so such a state could pin the Fermi level sooner. A hole or an electron in a wide orbital that is made of a band's own states is taken to move with that band's edge from r²SCAN to HSE06. The formation energies above include that change, which is 0.37 eV for the Ge vacancy (4+), 0.19 eV for the Ge vacancy (3+, spin 1/2), 0.19 eV for interstitial Ge (3+, spin 1/2), 0.37 eV for Ge on Na (3+), 0.19 eV for Ge on Na (2+, spin 1/2), 0.19 eV for P on Na (3+, spin 1/2), 0.30 eV for the Ge vacancy (4−), 0.19 eV for the Ge₄ vacancy (2−, spin 1), 0.19 eV for the Ge₄ vacancy (3−, spin 3/2), 0.30 eV for interstitial Ge (4−), 0.30 eV for interstitial P (3−), 0.15 eV for interstitial P (2−, spin 1/2), 0.30 eV for Na on Ge (3−), 0.30 eV for Ge on Na (3−), 0.15 eV for Ge on Na (2−, spin 1/2), 0.30 eV for P on Ge (−), 0.30 eV for P on Ge (3−) and 0.15 eV for P on Ge (2−, spin 1/2)."]}, "run_times": {"this_property": ["Our DFT code, r²SCAN single point (16 atoms, 48 k-points): 19 s on 4 vCPUs (Intel Xeon).", "Our DFT code, HSE06 single point with band energies (16 atoms, 60 k-points, bands at 6 k-points): 2.5 min on 32 vCPUs (Intel Xeon).", "Our DFT code, r²SCAN single point with band energies (16 atoms, 60 k-points, bands at 4 k-points): 24 s on 4 vCPUs (Intel Xeon).", "Our DFT code, r²SCAN DFPT Γ-point phonons, permittivity and Born charges with their ground state (16 atoms, 60 k-points, further k-points of its own for the field's response): 80 s on 16 vCPUs (AMD EPYC).", "pydefect, finite-size charge corrections, 340 runs: 1 to 3 s each on 4 vCPUs, summing to 12 min.", "Its runs, timed or not, include those on the perfect crystal, and any on an element, but not those behind its hull of competing phases."]}}